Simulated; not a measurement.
{"conductor": "TiN (rock salt)", "boundary": "Σ51 (551)[1-10] symmetric tilt boundary", "disorientation_deg": 16.1, "series": ["The resistance of grain boundaries in TiN (rock salt): symmetric tilt about [1-10]", "The resistance of the Σ51 (551)[1-10] symmetric tilt boundary in cubic conductors"], "method": "Landauer transmission at zero bias between two semi-infinite perfect crystals, from plane-wave PAW DFT in our DFT code, in r²SCAN, PBEsol and LDA, all on one structure. The junction's potential comes from a slab of 326 atoms, with about 15 Å or more of each crystal, k-points that span 57 Å or more, Fermi–Dirac occupations at 300 K and no search for lower electronic states. Each crystal's potential comes from a bulk run of its own. The plane waves fade out smoothly around 510 eV in r²SCAN, 480 eV in PBEsol and 510 eV in LDA. The conductance per area, G, is averaged over the electrons' energies at 300 K, with the atoms at rest, and is summed over 245 inequivalent k-points in r²SCAN, which the program refined. With G₁ and G₂ the perfect crystals' ballistic conductances, the specific resistance is 1/G − (1/G₁ + 1/G₂)/2, a formula that takes the arriving electrons' directions to be randomised. G is both spins' sum, as if they mixed freely in the crystals. 1 fΩ m² is 10⁻¹⁵ Ω m². In r²SCAN, PBEsol and LDA we left out the program's second self-consistent run, at 300 K and on refined k-points.", "structure_found_by": "The clean boundary is flat, ordered and at 0 K. 4,610 trials on interatomic potentials, ranked by the learned potential PET-MAD, proposed its forms, at the crystal's own composition. r²SCAN relaxed the best in a periodic bicrystal, whose boundaries are about 12 Å apart, and this is the lowest that ended soundly, or the simplest that ties with it. It was then set between two perfect crystals at r²SCAN's lattice, which were held at the offset of that bicrystal's grains, and r²SCAN relaxed the 18 Å between them again, in a slab with about 7 Å or more of each.", "tests": "On 15 ordered grain boundaries in 11 conductors, 25 Å of each crystal in the slab changed the resistance by at most 0.5%. Relaxing a region about 10 Å thicker around each of those boundaries changed its resistance by at most 2%. As a second code, SIESTA with TBtrans repeated 200 of our smaller ordered boundaries in PBEsol, on the same structures and by the same formula. Of those, 95 had a guest, and 183 were drawn at random. It gave no result on 2 more. Our DFT code's whole resistance differed from SIESTA's by a median 1.3%, and by at most 20%.", "lab_check": "We found no usable measurement of the resistance of a boundary or fault in such a compound. On elemental metals' clean boundaries this method missed its lab check, as in earlier studies, since real polycrystals resisted up to several times as much.", "doubts": ["Some of these results are doubtful; see the notes after them."], "results": {"r²SCAN": {"specific_resistance_fOhm_m2": 0.507, "conductance_per_fOhm_m2": 0.7721, "perfect_crystal's_ballistic_conductance_per_fOhm_m2": 1.27, "percent_of_channels_reflected": 39.2, "specific_resistance_by_spin_fOhm_m2": {"up": 0.94, "down": 1.09}, "program's_estimate_of_the_k_sum's_error_in_the_conductance_percent": 0.8}, "PBEsol": {"specific_resistance_fOhm_m2": 0.529, "conductance_per_fOhm_m2": 0.7583, "perfect_crystal's_ballistic_conductance_per_fOhm_m2": 1.27, "percent_of_channels_reflected": 40.1, "specific_resistance_by_spin_fOhm_m2": {"up": 1.06, "down": 1.06}, "program's_estimate_of_the_k_sum's_error_in_the_conductance_percent": 0.9}, "LDA": {"specific_resistance_fOhm_m2": 0.534, "conductance_per_fOhm_m2": 0.7547, "perfect_crystal's_ballistic_conductance_per_fOhm_m2": 1.26, "percent_of_channels_reflected": 40.3, "specific_resistance_by_spin_fOhm_m2": {"up": 1.07, "down": 1.07}, "program's_estimate_of_the_k_sum's_error_in_the_conductance_percent": 0.9}}, "range_across_methods_as_percent_of_their_mean": 5.1, "resistivity_that_one_such_boundary_across_a_line_every_10_nm_would_add_uOhm_cm": {"r²SCAN": 5.07, "PBEsol": 5.29, "LDA": 5.34}, "copper_calculated_likewise": {"boundary": "Σ5 (210)[001] symmetric tilt boundary", "specific_resistance_fOhm_m2": {"r²SCAN": 0.142, "PBEsol": 0.14, "LAK": 0.146}, "this_boundary's_over_that": {"r²SCAN": 3.6, "PBEsol": 3.8}}, "the_boundary": {"about": "In r²SCAN, for the clean boundary in the periodic bicrystal. A bond joins unlike atoms within 2.64 Å. An atom is disturbed if its neighbours lie, as a root mean square, over a tenth of the shortest bond from their places in either grain.", "lattice_constants_A": [4.232, 4.232, 4.232], "energy_J_m2": 2.156, "excess_volume_A3_per_A2": 0.34, "repeat's_area_A2": 64.0, "the_boundary's_plane_is": "a glide plane", "disturbed_atoms_per_nm2": 53.2, "net_bonds_missing_per_nm2": 9.4, "shortest_distances_A": {"bicrystal": {"N–N": 2.67, "N–Ti": 1.99, "Ti–Ti": 2.71}, "bulk": {"N–N": 2.99, "N–Ti": 2.12, "Ti–Ti": 2.99}}}, "its_electrons": {"method": "r²SCAN", "percent_reflected_at_0.15_eV_below_the_Fermi_level_at_it_and_0.15_eV_above": [39, 39, 39], "least_and_most_Bader_charge_e": {"between_the_crystals": {"Ti": [1.56, 1.87], "N": [-1.85, -1.7]}, "in_the_lower_crystal": {"N": -1.83, "Ti": 1.83}}, "least_and_most_moment_muB": {"Ti": [-0.01, 0.26], "N": [0.0, 0.01]}}, "structure": {"repeat_in_the_plane_A": [[5.9852, 0.0, 0.0], [-1.4963, 10.6857, 0.0]], "lower_crystal": {"fills_the_heights_below_A": 2.985, "vectors_A": [[-2.9926, 0.0, 0.0], [-1.4963, -10.6857, 0.0], [0.0, -4.1905, 0.5926]], "atoms_A": [["Ti", 4.489, 10.686, 6.096], ["N", 4.489, 9.01, 9.355]]}, "atoms_between_A": [["Ti", 1.496, 10.27, 3.143], ["Ti", 4.489, 10.269, 3.14], ["N", 4.489, 8.172, 3.415], ["N", 1.497, 8.172, 3.415], ["Ti", 1.495, 6.07, 3.701], ["Ti", 4.49, 6.067, 3.7], ["N", 4.485, 3.974, 4.016], ["N", 1.501, 3.974, 4.016], ["Ti", 1.494, 1.882, 4.313], ["Ti", 4.49, 1.886, 4.313], ["N", 2.992, 10.483, 4.617], ["N", 0.001, 10.483, 4.616], ["Ti", 0.0, 8.388, 4.888], ["Ti", 2.994, 8.385, 4.89], ["N", 2.993, 6.276, 5.172], ["N", 0.0, 6.274, 5.175], ["Ti", 0.001, 4.169, 5.487], ["Ti", 2.992, 4.173, 5.525], ["N", 2.993, 2.099, 5.828], ["N", 0.0, 2.099, 5.828], ["Ti", 0.001, 0.022, 6.091], ["Ti", 2.992, 0.024, 6.101], ["N", 1.498, 8.594, 6.359], ["N", 4.487, 8.594, 6.36], ["Ti", 4.492, 6.476, 6.642], ["Ti", 1.496, 6.477, 6.641], ["N", 1.511, 4.383, 6.988], ["N", 4.473, 4.384, 6.986], ["Ti", 4.493, 2.308, 7.34], ["Ti", 1.494, 2.304, 7.336], ["N", 1.498, 0.234, 7.605], ["N", 4.486, 0.236, 7.606], ["Ti", 2.991, 8.839, 7.828], ["Ti", -0.001, 8.83, 7.829], ["N", 2.993, 6.68, 8.067], ["N", 0.001, 6.679, 8.072], ["Ti", -0.001, 4.545, 8.406], ["Ti", 2.993, 4.559, 8.572], ["N", 0.001, 2.518, 8.875], ["N", 2.992, 2.53, 8.875], ["Ti", 0.002, 0.466, 9.103], ["Ti", 2.987, 0.493, 9.132], ["N", 4.487, 9.026, 9.264], ["N", 1.497, 9.031, 9.265], ["Ti", 1.506, 6.831, 9.518], ["Ti", 4.476, 6.852, 9.52], ["N", 4.535, 4.787, 9.928], ["N", 1.453, 4.787, 9.93], ["Ti", 4.477, 2.743, 10.456], ["Ti", 1.501, 2.756, 10.442], ["N", 1.498, 0.662, 10.649], ["N", 4.483, 0.677, 10.649], ["Ti", 2.991, 9.284, 10.694], ["Ti", 0.001, 9.24, 10.702], ["N", 2.991, 7.158, 10.842], ["N", 0.001, 7.066, 10.869], ["Ti", -0.004, 4.921, 11.295], ["N", -0.002, 2.962, 12.075], ["Ti", 0.002, 0.792, 12.155], ["Ti", 1.497, 7.328, 12.188], ["N", 4.488, 9.328, 12.189], ["N", 1.496, 9.328, 12.195], ["Ti", 4.49, 7.328, 12.196], ["Ti", 2.994, 0.792, 12.228], ["N", 2.991, 2.962, 12.309], ["Ti", 2.989, 4.921, 13.089], ["N", 2.993, 7.066, 13.515], ["N", -0.001, 7.158, 13.542], ["Ti", 2.993, 9.24, 13.682], ["Ti", -0.001, 9.284, 13.69], ["N", 1.491, 0.677, 13.734], ["N", 4.491, 0.662, 13.734], ["Ti", 4.493, 2.756, 13.942], ["Ti", 1.484, 2.743, 13.927], ["N", 4.445, 4.787, 14.453], ["N", 1.542, 4.787, 14.456], ["Ti", 4.498, 6.831, 14.865], ["Ti", 1.484, 6.852, 14.864], ["N", 4.49, 9.031, 15.118], ["N", 1.494, 9.026, 15.12], ["Ti", -0.006, 0.493, 15.252], ["Ti", 2.995, 0.466, 15.281], ["N", -0.001, 2.53, 15.508], ["N", 2.993, 2.518, 15.508], ["Ti", 0.001, 4.559, 15.811], ["Ti", 2.991, 4.545, 15.977], ["N", 2.993, 6.679, 16.312], ["N", 0.0, 6.68, 16.317], ["Ti", 2.991, 8.83, 16.555], ["Ti", -0.001, 8.839, 16.556], ["N", 1.494, 0.236, 16.777], ["N", 4.491, 0.234, 16.779], ["Ti", 4.486, 2.304, 17.047], ["Ti", 1.5, 2.308, 17.044], ["N", 1.481, 4.384, 17.397], ["N", 4.504, 4.383, 17.396], ["Ti", 4.488, 6.477, 17.742], ["Ti", 1.499, 6.476, 17.742], ["N", 1.495, 8.594, 18.024], ["N", 4.49, 8.594, 18.024], ["Ti", -0.001, 0.024, 18.282], ["Ti", 2.993, 0.022, 18.293], ["N", 2.992, 2.099, 18.556], ["N", 0.0, 2.099, 18.556], ["Ti", 0.0, 4.173, 18.859], ["Ti", 2.994, 4.169, 18.896], ["N", 2.993, 6.274, 19.209], ["N", 0.0, 6.276, 19.212], ["Ti", 0.001, 8.385, 19.494], ["Ti", 2.993, 8.388, 19.496], ["N", 2.993, 10.483, 19.767], ["N", -0.001, 10.483, 19.767], ["Ti", 1.498, 1.886, 20.071], ["Ti", 4.487, 1.882, 20.07], ["N", 4.493, 3.974, 20.368], ["N", 1.493, 3.974, 20.368], ["Ti", 1.497, 6.067, 20.683], ["Ti", 4.487, 6.07, 20.682], ["N", 4.489, 8.172, 20.969], ["N", 1.496, 8.172, 20.968], ["Ti", 1.496, 10.269, 21.244], ["Ti", 4.488, 10.27, 21.241]], "upper_crystal": {"fills_the_heights_above_A": 21.399, "vectors_A": [[2.9926, 0.0, 0.0], [1.4963, 10.6857, 0.0], [0.0, 4.1905, 0.5926]], "atoms_A": [["Ti", 0.0, 0.0, 18.288], ["N", 0.0, 1.676, 21.547]]}}, "notes_on_the_results": {"doubts": ["In PBEsol and LDA: the program warned of lost moment.", "In the transmission's longer slab r²SCAN leaves a force of 0.22 eV/Å on a relaxed atom."]}, "run_times": ["r²SCAN relaxation between two leads, in our DFT code (218 atoms): 60 s on one H100.", "r²SCAN transmission in our DFT code (326 atoms): 574 s on one H100.", "PBEsol transmission in our DFT code (326 atoms): 424 s on one H100.", "LDA transmission in our DFT code (326 atoms): 407 s on one H100."]}